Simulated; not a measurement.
{"formula": "HgIn4P4S", "space_group": "R3m", "property": "relaxed structure and formation energy", "method": {"name": "r²SCAN+rVV10", "program": "dft", "known_error": "On compounds with a large volume per atom in our tests, it missed measured formation enthalpies by 0.06 eV per atom and volumes by 1.7% on average. Its competing phases and elements may have used one too. Put on one zero, their energies agreed within 0.13 meV per atom in nine of ten, but about one magnetic run in fifty ended in another state."}, "notes": ["A learned potential took the relaxation's first steps, and DFT finished it. No distortion of lower symmetry was looked for, except any that an order of spins or orbitals brings, so the crystal may be unstable against one.", "The values with spin–orbit coupling rest on a further run, with no atom moved. All the others leave it out.", "The hull is built from a list of measured and predicted phases of these elements, in the same method. Most of those were relaxed by a learned potential and then loosely by DFT, which in a few left the potential's cell as it was.", "A label such as In1 counts that element's sites, in the structure's order.", "Our list of phases has no other structure of this formula, so none was compared.", "Without spin–orbit coupling, a narrow gap in r²SCAN+rVV10 of a compound of Sb, Te, Hg or Tl can be too wide as well as too narrow."], "values": {"formation_energy_eV_per_atom": -0.338, "energy_above_hull_meV_per_atom": 26, "cohesive_energy_eV_per_atom": 3.2, "band_gap_eV": 0.77, "gap_is_direct": true, "least_direct_gap_eV": 0.77, "density_g_per_cm3": 5.31, "volume_Å3_per_atom": 25.51, "magnetic_order": "none", "formation_energy_with_spin_orbit_eV_per_atom": -0.342, "band_gap_with_spin_orbit_eV": 0.73, "least_direct_gap_with_spin_orbit_eV": 0.73, "dimensions_of_bonding": 3, "is_polar": true, "nearest_neighbours_Å": {"Hg–P": 2.46, "In–S": 2.48, "In–P": 2.54}, "neighbours": {"Hg": "1 P at 2.46 Å and 3 S at 2.63 Å [HgPS₃ tetrahedron, angles 104 to 114°]", "In1, In2 and In4": "4 P at 2.54 to 2.56 Å [InP₄ tetrahedron]", "In3": "1 S at 2.48 Å and 3 P at 2.54 Å [InSP₃ tetrahedron]", "P1": "1 Hg at 2.46 Å and 3 In at 2.54 Å", "P2, P3 and P4": "4 In at 2.54 to 2.56 Å", "S": "1 In at 2.48 Å and 3 Hg at 2.63 Å"}, "lowest_mixture_of_other_formulas": [{"formula": "InP", "space_group": "F-43m", "share_of_atoms": 0.667, "formation_energy_eV_per_atom": -0.353, "structure_is_from": "the Materials Project"}, {"formula": "In2S3", "space_group": "I4_1/amd", "share_of_atoms": 0.167, "formation_energy_eV_per_atom": -0.772, "structure_is_from": "the Materials Project"}, {"formula": "Hg", "share_of_atoms": 0.1}, {"formula": "P", "share_of_atoms": 0.067}], "energy_above_that_mixture_meV_per_atom": 26}, "structure": {"cell": {"a": 4.158, "c": 51.099}, "sites": [["Hg", "3a", 0, 0, 0], ["In", "3a", 0, 0, 0.1974], ["In", "3a", 0, 0, 0.3976], ["In", "3a", 0, 0, 0.5969], ["In", "3a", 0, 0, 0.7975], ["P", "3a", 0, 0, 0.0481], ["P", "3a", 0, 0, 0.2474], ["P", "3a", 0, 0, 0.4477], ["P", "3a", 0, 0, 0.8475], ["S", "3a", 0, 0, 0.6455]], "relaxed_in": "r²SCAN+rVV10", "before_relaxation": {"source": "a calculated one, made by putting other elements into a structure from the Materials Project or the Crystallography Open Database and relaxing it with the learned potential PET-OMat", "space_group": "R3m", "cell": {"a": 4.221, "c": 51.624}, "sites": [["Hg", "3a", 0, 0, 0], ["In", "3a", 0, 0, 0.1973], ["In", "3a", 0, 0, 0.3977], ["In", "3a", 0, 0, 0.5968], ["In", "3a", 0, 0, 0.7975], ["P", "3a", 0, 0, 0.0482], ["P", "3a", 0, 0, 0.2474], ["P", "3a", 0, 0, 0.4478], ["P", "3a", 0, 0, 0.8476], ["S", "3a", 0, 0, 0.6455]]}}, "notes_on_the_results": {"notes": ["Through its 1 P and 3 S, Hg shares corners with 6 Hg (Hg–S–Hg 104°) and 6 In. Through their 4 P, In1 and In4 each share corners with 12 In (In–P–In 109 to 110°). Through its 4 P, In2 shares corners with 3 Hg and 9 In (In–P–In 109 to 110°). Through its 3 P and 1 S, In3 shares corners with 3 Hg and 9 In (In–P–In 109 to 110°).", "The formation energy is relative to solid Hg, fcc In, black P (measured enthalpies usually start from red P or else from white P, which lies higher) and orthorhombic S₈.", "No moments survive from a start with parallel spins.", "The band gap is direct, at Γ."]}, "run_times": {"relaxation_and_ground_state": ["The learned potential PET-MAD, first guess at the structure, which DFT may not use (10 atoms): 11 s on 4 vCPUs (AMD EPYC).", "r²SCAN+rVV10 single point, 4 runs (10 atoms): from 9 s (64 k-points) to 15 s (200 k-points) on 4 vCPUs (AMD EPYC), summing to 49 s.", "r²SCAN+rVV10 relaxation (10 atoms, 100 k-points, 5 steps): 9 s on 16 vCPUs (AMD EPYC).", "r²SCAN+rVV10 single point with band energies (10 atoms, 121 k-points, bands at 72 k-points): 9 s on 16 vCPUs (AMD EPYC).", "r²SCAN+rVV10 single point with band energies (10 atoms, 121 k-points, bands at 3 k-points): 10 s on 4 vCPUs (AMD EPYC).", "r²SCAN+rVV10+SOC single point with band energies (10 atoms, 64 k-points, bands at 7 k-points): 9 s on 16 vCPUs (AMD EPYC).", "Together these used 12 vCPU-minutes."]}}